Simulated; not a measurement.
{"formula": "Na2UO4", "space_group": "Pbam", "property": "refractive index and optical absorption", "method": {"name": "r²SCAN by independent particles, moved to HSE06's gap, without excitons, local fields, phonons or spin–orbit coupling", "program": "dft", "known_error": "In our tests on 54 crystals with direct gaps over 1.2 eV, it missed the refractive index measured below the gap by 3% on average, while Abbe numbers were about a quarter too high, and absorption near the edge was often only half the measured."}, "notes": ["The onsets share the error of HSE06's gap. In our three tests on gaps that end in an empty f level, HSE06 without spin–orbit coupling lay 0 to 1.1 eV above the measured optical gap.", "The remaining notes are on the crystal's structure and ground state.", "Where empty 5f levels set the gap, that in r²SCAN can be far narrower than a hybrid functional's, and we haven't tested it against measurement.", "With spin–orbit coupling a gap in r²SCAN is usually too narrow, so it needn't be nearer the real one than the gap without."], "caution": "Some of these results are doubtful; see the notes after them.", "structure": {"cell": {"a": 5.686, "b": 9.694, "c": 3.51}, "sites": [["Na", "4g", 0.0582, 0.3158, 0], ["U", "2b", 0, 0, 0.5], ["O", "4g", 0.211, 0.0543, 0], ["O", "4h", 0.1459, 0.8216, 0.5]], "relaxed_in": "r²SCAN", "starting_structure": "a calculated one from the Materials Project"}, "values": {"refractive_index_at_long_wavelengths": 1.88, "electronic_permittivity": 3.55, "refractive_index_at_589_nm": 1.93, "refractive_index_at_589_nm_by_polarisation": {"along a": 1.8, "along b": 1.93, "along c": 2.03}, "birefringence_at_long_wavelengths": 0.203, "birefringence_at_589_nm": 0.23, "abbe_number": 28, "onset_of_direct_absorption_at_1_per_μm_eV": 3.97, "onset_above_band_gap_eV": 0.13, "onset_of_direct_absorption_at_10_per_μm_eV": 4.78, "direct_absorption_at_589_nm_per_μm": 0, "efficiency_of_an_ideal_solar_cell_0.5_μm_thick_by_direct_absorption_percent": 0.0}, "ground_state": {"method": "r²SCAN", "program": "dft", "energy_above_hull_meV_per_atom": 0, "magnetic_order": "none"}, "notes_on_the_results": {"notes": ["Every transition is moved up by 1.72 eV, which makes the least direct gap 3.87 eV, as in HSE06. The band gap in HSE06 is 3.84 eV, and without phonons nothing is absorbed between the two.", "The transition across r²SCAN's least direct gap, at Γ, is forbidden or nearly so: its Kane energy 2|p|²/m is under 0.01 eV. No transition at that point up to 3.0 eV higher has a mean Kane energy of 1 eV.", "Some polarisation reaches 1 per μm at 3.95 eV, and at 4.06 eV all of them do, a spread of 0.11 eV. By axis, it is first reached at 3.95 eV along a, 3.95 eV along b and 4.06 eV along c.", "Up to 11 eV, the mean ε₂, smoothed, has peaks of 2.0 at 5.0 eV, 4.1 at 6.0 eV, 3.6 at 8.3 eV and 5.0 at 9.6 eV.", "With an empty 5f shell, the real absorption can begin far under HSE06's gap. UO₃'s begins about 1 eV under it (Wei et al., Chem. Sci. 16, 6744, 2025), and uranyl salts absorb from 2.5 eV (Skrodzki et al., Sci. Rep. 8, 11629, 2018), though our HSE06 gives UO₂F₂ a gap of 5.0 eV. If p, d or f levels of uranium form a band edge, spin–orbit coupling mixes them, which can brighten a weak or forbidden transition, though not one that parity forbids, and can shrink the spread between polarisations. r²SCAN misplaces the f levels of uranium, so the transitions from or to them are unreliable.", "Spin–orbit coupling, which is left out, narrows the least direct gap by 0.31 eV, and may move the onsets by as much."]}, "run_times": {"this_property": ["HSE06 single point with band energies (14 atoms, 48 k-points, bands at 1 k-point): 40 s on 16 vCPUs (Intel Xeon 6975P-C).", "r²SCAN single point with independent-particle optics, 2 runs (14 atoms, 108 k-points): 15 s (1 k-point for the optics, 45 empty bands) and 4.4 min (67 empty bands) on 4 vCPUs (AMD EPYC).", "Together these used 29 vCPU-minutes."]}}